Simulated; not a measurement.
{"title": "The residual resistivity of Al2Sc (C15) with a long-range order of 0.01", "composition, at.%": {"Sc": 33.3, "Al": 66.7}, "the perfect crystal": "Al2Sc (C15), Fd-3m (227)", "series": ["The residual resistivity of Al2Sc (C15) as it loses its order", "The residual resistivity of aluminides with a long-range order of about 0"], "method": "The Kubo–Greenwood formula, summed by our own script on the levels and velocities of plane-wave PAW DFT in VASP 6.6.1, in r²SCAN, PBEsol and LDA, all on structures that PBEsol relaxed at 400 eV on 2×2×2 k-points. Each method has one self-consistent run on each cell, on 8 other inequivalent k-points, at 400 eV, with a Gaussian smearing of 0.1 eV and the PBE PAW datasets Al and Sc_sv. The runs have no spin, and no moments were tried. A periodic cell conducts perfectly by itself, so each one's conductivity, as a mean over directions, was summed with an added scattering rate η of 0.1 to 0.5 eV (a Lorentzian's half width), and fitted to 1/(ρ + aη) + cη. The result is the cells' mean ρ, and the extrapolation is our own. The atoms are at rest, so it leaves out phonons, as well as grain boundaries, surfaces, spin–orbit coupling and localisation beyond the cell.", "structures found by": "Three supercells of different shapes each had 68 Sc and 136 Al sites. In each, 45 random atoms of each element swapped places. The long-range order is 1 less the shares of each element's sites that hold the other, so that 0 is random. Each cell was shaken and relaxed on the learned potential PET-MAD, and PBEsol then relaxed its atoms and its cell. The disorder is frozen in, and wasn't annealed. We didn't calculate whether the crystal would hold so much, or would hold it in this form, so a real film may instead have other defects, clusters or a second phase.", "our tests": "We compared about 680 of our results with about 3 defects for each 100 sites, in PBEsol, with the dilute limit by another method and program, which they needn't match exactly. In hosts with ample carriers, about 530 defects with no spin gave a median of 0.99 times that limit, with four fifths between 0.78 and 1.22 times, and all between 0.3 and 2.5. Another 70 weak scatterers, whose limit is under 5 µΩ·cm, gave 0.8 to 2.3 times, and 34 that were run with spin 0.2 to 1.9. In semimetals and other hosts with few carriers, 46 gave 0.1 to 3.3 times. That leaves out the cases that we call unresolved and ten whose guests lay in another place, and no larger amount was compared. The functionals share these errors, so their spread is no bound on them.", "lab check": "This method narrowly passed its lab check on crystals. r²SCAN (or PBEsol, for three with moments) was off by a factor of 1.32 on average, where our limit for passing is 1.35, against the measured residual resistivities of 21 crystals with 2 to 26% of vacancies or solutes. It gave 0.6 to 1.3 times the measured value, but 3.5 times for one nitride whose perfect crystal is unstable. It put in the right order all ten pairs that differ only in amount, and whose measured values differ by over 20%. None had interstitials or exchanged atoms, and none was of NiAl, TiN, Ru, Mo, Rh or Ir.", "doubts": ["Some of these results are doubtful; see the notes after them."], "results": {"r²SCAN": {"the residual resistivity, in µΩ·cm": 137, "the same from each cell alone, µΩ·cm": [136, 132, 143], "the same from η of 0.2 to 0.6 eV, µΩ·cm": 136, "states at the Fermi level, per eV and atom": 0.59, "the perfect crystal's states there": 0.57, "energy over the perfect crystal, eV per atom": 0.288}, "PBEsol": {"the residual resistivity, in µΩ·cm": 135, "the same from each cell alone, µΩ·cm": [132, 130, 141], "the same from η of 0.2 to 0.6 eV, µΩ·cm": 134, "states at the Fermi level, per eV and atom": 0.66, "the perfect crystal's states there": 0.63, "energy over the perfect crystal, eV per atom": 0.253}, "LDA": {"the residual resistivity, in µΩ·cm": 136, "the same from each cell alone, µΩ·cm": [134, 132, 143], "the same from η of 0.2 to 0.6 eV, µΩ·cm": 135, "states at the Fermi level, per eV and atom": 0.67, "the perfect crystal's states there": 0.65, "energy over the perfect crystal, eV per atom": 0.252}}, "the methods' range, as % of their mean": 1, "each element's rough share of the states at the Fermi level within the atoms' spheres, in r²SCAN, %": {"Sc": 83, "Al": 17}, "the relaxed cells, in PBEsol": {"density, g/cm³": 2.91, "the perfect crystal's density, g/cm³": 3.07, "swelling over the perfect crystal with as many sites, % by volume (unsure by 0.5 points or more)": 5.7, "the largest principal strain of any cell against the perfect crystal, at equal volumes, % (unsure by up to 2 points)": 7.0, "rms move of the atoms from their sites, Å": 1.15, "shortest and typical distance from an atom of the first element to the nearest of the second, Å": {"Sc–Sc": [2.86, 3.11], "Sc–Al": [2.67, 2.81], "Al–Al": [2.51, 2.64]}}, "the first cell": {"vectors, Å": [[4.411, -11.54, 8.009], [-11.865, -7.473, -4.353], [7.032, -7.47, -14.787]], "atoms, Å": [["Al", 0.23, -14.87, -14.82], ["Al", 4.29, -9.82, -9.67], ["Al", 4.51, -12.1, -11.56], ["Al", 2.61, -10.16, -11.84], ["Al", 2.95, -12.26, -9.35], ["Al", 3.95, -11.25, -14.44], ["Al", -2.51, -14.23, -14.77], ["Al", -3.47, -16.6, -15.51], ["Al", -5.08, -13.41, -15.63], ["Al", 5.91, -14.29, -6.83], ["Al", 4.38, -16.04, -8.45], ["Al", 5.32, -13.5, -9.29], ["Al", -3.24, -18.73, -11.28], ["Al", 7.89, -13.38, -8.56], ["Al", 1.29, -4.25, 2.44], ["Al", -2.39, -16.5, -12.82], ["Al", 0.84, -13.88, -9.93], ["Al", -1.56, -16.41, -10.09], ["Al", -0.94, -22.04, -7.82], ["Al", 1.7, -7.92, -10.29], ["Al", 5.11, -19.63, -4.76], ["Al", 2.82, -18.14, -3.99], ["Al", -0.94, -8.75, -10.56], ["Al", 3.52, -18.73, -7.64], ["Al", 6.79, -17.76, -4.31], ["Al", -3.28, -21.23, -6.89], ["Al", 8.94, -16.15, -3.97], ["Al", 6.64, -14.78, -4.31], ["Al", 7.19, -16.21, -2.02], ["Al", 7.71, -16.34, -6.43], ["Al", 1.03, -19.6, -7.87], ["Al", -2.83, -14.08, -9.17], ["Al", 0.5, -12.5, -7.77], ["Al", -0.04, -10.83, -12.19], ["Al", 1.47, -10.09, -8.77], ["Al", 4.96, -7.37, -6.62], ["Al", 3.01, -6.8, -8.3], ["Al", 2.47, -8.76, -6.2], ["Al", 4.32, -7.17, -10.65], ["Al", -3.46, -10.22, -11.44], ["Al", -1.78, -17.12, -5.89], ["Al", 0.16, -13.68, -2.38], ["Al", -1.21, -14.29, -4.94], ["Al", -0.75, -16.45, -3.37], ["Al", 1.17, -12.87, -4.93], ["Al", 4.86, -11.28, -2.53], ["Al", 2.79, -12.88, -2.49], ["Al", 2.72, -11.46, -6.54], ["Al", 4.97, -9.75, -4.88], ["Al", -3.46, -14.72, -6.56], ["Al", -3.54, -16.82, -8.01], ["Al", -5.45, -14.56, -8.65], ["Al", 2.89, -17.52, -1.41], ["Al", 4.85, -14.4, 1.25], ["Al", 5.18, -16.57, -0.37], ["Al", 3.02, -14.85, -0.91], ["Al", -0.36, -5.35, -5.88], ["Al", 4.67, -16.07, -3.03], ["Al", -2.26, -18.63, -3.53], ["Al", -6.3, -18.1, -4.13], ["Al", -4.69, -10.73, -8.91], ["Al", -2.39, -9.23, -5.58], ["Al", 0.38, -5.22, -3.23], ["Al", -2.3, -6.02, -4.16], ["Al", -2.88, -8.95, -3.07], ["Al", 2.17, -6.08, -5.79], ["Al", 2.07, -3.43, -4.58], ["Al", 3.13, -4.97, -2.56], ["Al", 7.39, -15.32, 0.65], ["Al", -2.0, -19.9, -1.15], ["Al", -2.4, -9.27, -8.23], ["Al", -1.03, -17.8, 0.22], ["Al", -4.81, -8.75, -6.94], ["Al", -2.43, -14.05, -2.41], ["Al", 0.53, -11.07, 1.3], ["Al", 1.12, -11.32, -1.27], ["Al", 0.39, -13.57, 0.37], ["Al", -0.32, -9.36, -2.09], ["Al", 3.15, -9.47, -0.9], ["Al", -7.97, -14.33, -5.15], ["Al", -0.2, -7.77, 0.31], ["Al", 1.4, -7.3, -1.86], ["Al", -3.96, -11.68, -2.2], ["Al", -3.72, -13.15, -4.53], ["Al", -6.16, -13.08, -3.49], ["Al", -3.72, -18.7, 0.39], ["Al", -2.37, -17.53, 2.5], ["Al", 2.07, -15.25, 1.55], ["Al", -1.7, -15.19, 1.0], ["Al", 0.59, -16.08, -0.96], ["Al", 1.22, -13.15, 2.9], ["Al", -7.41, -17.78, 1.89], ["Al", 4.42, -11.37, 2.73], ["Al", 2.94, -9.43, 4.1], ["Al", 2.8, -11.91, 4.71], ["Al", -5.3, -17.29, -1.4], ["Al", -3.64, -13.58, 0.12], ["Al", -2.69, -16.59, -1.38], ["Al", -5.0, -14.69, -1.79], ["Al", -4.29, -16.19, 0.96], ["Al", -2.47, -6.45, 1.07], ["Al", -2.62, -8.89, -0.57], ["Al", 2.56, -15.61, -13.75], ["Al", -4.66, -7.36, -4.32], ["Al", -2.24, -4.17, -2.23], ["Al", -10.59, -9.78, -3.64], ["Al", 1.4, -3.07, -1.82], ["Al", -6.15, -19.84, 0.54], ["Al", -7.03, -8.65, -4.54], ["Al", -8.61, -8.26, -2.34], ["Al", -6.8, -15.4, 0.19], ["Al", -5.13, -13.1, 2.23], ["Al", 4.55, -17.79, -10.26], ["Al", 2.49, -17.56, -11.9], ["Al", 2.68, -19.69, -10.2], ["Al", -4.02, -10.95, 0.46], ["Al", 1.17, -8.72, 2.41], ["Al", -1.3, -6.81, -1.9], ["Al", 2.02, -6.45, 1.02], ["Al", 0.38, -17.51, -14.0], ["Al", -8.19, -10.65, -1.43], ["Al", -1.97, -19.0, -13.8], ["Al", 5.13, -20.48, -9.64], ["Al", 9.33, -18.58, -5.24], ["Al", 8.82, -18.16, -7.98], ["Al", 6.13, -18.41, -7.87], ["Al", 3.21, -8.71, -14.12], ["Al", 0.03, -11.07, 4.05], ["Al", 9.61, -15.63, -8.35], ["Al", -5.98, -15.78, 2.8], ["Al", -0.71, -21.06, -12.68], ["Al", -4.28, -14.94, -17.66], ["Al", 1.77, -24.1, -9.14], ["Al", 5.18, -21.09, -6.92], ["Al", 1.43, -11.36, -16.67], ["Al", 2.8, -21.62, -8.26], ["Sc", 1.86, -12.89, -12.75], ["Sc", 5.74, -9.66, -12.35], ["Sc", -5.19, -15.34, -13.49], ["Sc", -0.21, -18.63, -11.39], ["Sc", 1.57, -16.97, -9.21], ["Sc", 2.62, -14.35, -7.24], ["Sc", 4.58, -16.74, -5.78], ["Sc", 3.49, -14.9, -10.95], ["Sc", 6.98, -11.08, -9.85], ["Sc", 5.52, -11.37, -7.26], ["Sc", 0.41, -15.63, -11.95], ["Sc", -1.73, -13.59, -11.99], ["Sc", 2.6, -20.51, -5.51], ["Sc", -2.71, -21.36, -10.21], ["Sc", 1.18, -17.33, -6.15], ["Sc", -1.65, -18.87, -8.4], ["Sc", -0.54, -20.11, -5.55], ["Sc", -4.43, -16.26, -10.66], ["Sc", 0.04, -10.31, -6.29], ["Sc", -1.37, -11.47, -9.66], ["Sc", -2.53, -12.01, -6.88], ["Sc", 3.63, -7.48, -3.7], ["Sc", -6.53, -12.3, -13.37], ["Sc", -3.44, -11.61, -13.99], ["Sc", -1.95, -21.44, -3.38], ["Sc", -4.64, -12.92, -10.96], ["Sc", 7.03, -11.86, -4.41], ["Sc", 1.96, -15.48, -3.66], ["Sc", -0.64, -15.12, -7.69], ["Sc", 4.23, -13.27, -4.77], ["Sc", 2.16, -10.24, -3.71], ["Sc", -6.02, -16.19, -6.34], ["Sc", 0.56, -18.98, -2.22], ["Sc", 5.72, -13.78, -1.45], ["Sc", -4.08, -18.77, -5.75], ["Sc", -4.8, -20.01, -2.34], ["Sc", 0.02, -7.84, -4.52], ["Sc", 0.16, -7.69, -7.83], ["Sc", -7.59, -9.91, -7.13], ["Sc", -7.29, -12.13, -9.47], ["Sc", -2.82, -6.59, -6.85], ["Sc", -3.92, -16.18, -3.91], ["Sc", -1.55, -11.77, -0.67], ["Sc", -1.35, -11.43, -3.78], ["Sc", -7.55, -15.82, -2.66], ["Sc", -5.9, -12.85, -6.48], ["Sc", -4.89, -10.56, -4.68], ["Sc", 0.69, -13.28, 5.88], ["Sc", -0.16, -15.83, 3.49], ["Sc", 3.14, -12.28, 0.44], ["Sc", -8.31, -11.38, -4.21], ["Sc", -5.58, -9.26, -1.86], ["Sc", -4.09, -6.32, -1.38], ["Sc", -1.0, -1.47, -0.7], ["Sc", -0.21, -4.75, -0.1], ["Sc", 3.73, -14.29, 3.82], ["Sc", -6.86, -6.22, -2.75], ["Sc", -9.39, -7.1, -4.94], ["Sc", -1.94, -12.55, 2.32], ["Sc", -1.69, -9.45, 2.02], ["Sc", 2.54, -6.57, 3.92], ["Sc", 6.65, -13.91, -11.86], ["Sc", 7.03, -16.02, -9.49], ["Sc", -6.41, -12.57, -0.5], ["Sc", -3.4, -15.08, 3.73], ["Sc", 0.49, -21.32, -10.07], ["Sc", -1.0, -23.98, -10.35], ["Sc", -0.55, -12.21, -14.77]]}, "notes_on_the_results": {"doubts": ["In the relaxation up to 82% of a cell's atoms on sites moved by over 0.6 Å, so the lattice has partly rebuilt itself, and the name says only how it began.", "A cell changed its shape by 7%, which a film's surroundings might not allow."]}, "run_times": ["relaxations with the learned potential PET-MAD, and not DFT, 4 runs (204 atoms): 30 to 2,216 s each on 4 vCPUs (AMD EPYC, Intel Xeon).", "PBEsol relaxation, in VASP, 9 runs (204 atoms): 547 to 7,761 s each on 32 vCPUs (AMD EPYC, Intel Xeon).", "r²SCAN single point with optical matrix elements, in VASP, 6 runs (204 atoms): 2,330 to 4,010 s each on 32 vCPUs (AMD EPYC, Intel Xeon).", "PBEsol single point with optical matrix elements, in VASP, 6 runs (204 atoms): 1,798 to 3,174 s each on 32 vCPUs (AMD EPYC, Intel Xeon).", "LDA single point with optical matrix elements, in VASP, 6 runs (204 atoms): 1,404 to 3,289 s each on 32 vCPUs (AMD EPYC)."]}